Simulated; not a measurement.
{"formula": "MnPt9Zn2", "space_group": "P4/mmm", "property": "magnetic ground state among collinear orders", "method": {"name": "r²SCAN", "program": "dft", "known_error": "On metals of V to Ni other than oxides and halides in our tests, it told rightly whether a magnet has a net moment or is an antiferromagnet in 82 of 96, made strong magnets' net moments 14% too large on average, and gave moments to 13 of 22 that have no magnetic order. Its competing phases and elements may have used any of our builds. Put on one zero, their energies agreed within 0.13 meV per atom in nine of ten, but about one magnetic run in fifty ended in another state."}, "notes": ["The moments are spins alone, and a site's is that within a sphere whose radius is about 0.4 of its atom's shortest bond.", "A label such as Pt1 counts that element's sites, in the structure's order.", "The values with spin–orbit coupling rest on a further run, with no atom moved and the spins started along c. All the others leave it out.", "The polarisation is averaged over about 0.1 eV.", "Moments that are too large can reverse the polarisation's sign, as they do in iron.", "In our tests r²SCAN made most magnetic metals' net moments too large, a few by over half. A weak moment can be several times too large, and even a large one may not be real."], "caution": "Some of these results are doubtful; see the notes after them.", "structure": {"cell": {"a": 3.903, "c": 11.671}, "sites": [["Mn", "1a", 0, 0, 0], ["Pt", "1c", 0.5, 0.5, 0], ["Pt", "2e", 0, 0.5, 0.5], ["Pt", "2h", 0.5, 0.5, 0.3334], ["Pt", "4i", 0, 0.5, 0.1672], ["Zn", "2g", 0, 0, 0.335]], "relaxed_in": "r²SCAN", "starting_structure": "a calculated one from the Alexandria database"}, "values": {"magnetic_order": "ferromagnetic", "kind_of_order_is_decided_in_this_method": false, "net_moment_μB_per_formula_unit": 4.14, "magnetisation_T": 0.27, "site_moments_μB": {"Mn": 4.02, "Pt1": 0.14, "Pt2": -0.05, "Pt4": 0.07}, "spin_polarisation_at_fermi_level_percent": 6, "with_spin_orbit": {"sizes_of_spin_moments_μB": {"Mn": 4.01}, "net_spin_moment_μB_per_formula_unit": 4.04}, "without_it_on_the_same_k_points": {"sizes_of_spin_moments_μB": {"Mn": 4.03}, "net_spin_moment_μB_per_formula_unit": 4.03}, "list_of_orders": [{"order": "spins opposed in none of the Mn–Mn pairs at 3.91 Å and all at 11.64 Å", "energy_meV_per_magnetic_atom": -5.0}, {"order": "parallel spins", "energy_meV_per_magnetic_atom": 0}, {"order": "spins opposed in 1/4 of the Mn–Mn pairs at 3.91 Å and none at 11.64 Å", "energy_meV_per_magnetic_atom": 28}, {"order": "spins opposed in half of the Mn–Mn pairs at 3.91 Å and none at 11.64 Å", "energy_meV_per_magnetic_atom": 43}, {"order": "spins opposed in all of the Mn–Mn pairs at 3.91 Å and none at 11.64 Å", "energy_meV_per_magnetic_atom": 99}]}, "ground_state": {"method": "r²SCAN", "program": "dft", "energy_above_hull_meV_per_atom": 0}, "notes_on_the_results": {"notes": ["By their coarse meshes of k-points, the list's energies can be several meV off.", "The magnetic order is undecided, since the lowest states are too close to rank with confidence. One of them has opposed spins and no net moment, and the values are for another.", "This is the lowest state found from seven collinear starts. The list's distances and energies, per Mn, are from rougher runs with fewer k-points, on the structure relaxed from parallel spins. With the two compared states relaxed and with the full k-points, the best other state lies 1.3 meV per Mn higher. The list leaves out further states, from +44 up."]}}